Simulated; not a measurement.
{"formula": "PtSe2", "space_group": "P-3m1", "property": "plasma frequency and Fermi velocity", "method": {"name": "r²SCAN+rVV10", "program": "The DFT code and BoltzTraP2 26.3.1", "known_error": "In our tests on 28 metals, its plasma frequencies missed the measured ones by 13% in the median and were mostly too high, most of all in the magnets Fe and FeSn, at 1.7 and 2.6 times the measured."}, "notes": ["BoltzTraP2 interpolated the bands from 976 irreducible k-points. The sums over the Fermi surface are at 300 K, without spin–orbit coupling. The plasma frequency is Drude's, unscreened. All electrons are taken to have one mean free path λ, which isn't calculated. Correlations that make electrons heavier are left out."], "caution": "Some of these results are doubtful; see the notes after them.", "values": {"plasma_frequency_eV": 0.95, "rms_fermi_velocity_1e5_m_per_s": 3.25, "resistivity_times_mean_free_path_1e-16_ohm_m2": 187, "lowest_plasma_frequency_eV": 0.88, "highest_plasma_frequency_eV": 1.06, "resistivity_times_mean_free_path_along_best_axis_1e-16_ohm_m2": 152, "resistivity_times_mean_free_path_along_worst_axis_1e-16_ohm_m2": 210}, "measured": ["The measured plasma energy is 1.09 eV, in the basal plane, at 10 K, from infrared reflectivity, on a single crystal (Lee et al., arXiv:2610.30978, 2026).", "Measured: plasma energy 1.09 eV (in the basal plane, 10 K, Drude-Lorentz fit to infrared conductivity)."], "structure": {"cell": {"a": 3.729, "c": 5.271}, "sites": [["Pt", "1a", 0, 0, 0], ["Se", "2d", "1/3", "2/3", 0.2464]], "relaxed_in": "r²SCAN+rVV10", "starting_structure": "a measured one from the Crystallography Open Database"}, "ground_state": {"method": "r²SCAN+rVV10", "program": "dft", "energy_above_hull_meV_per_atom": 0, "magnetic_order": "none"}, "notes_on_the_results": {"notes": ["The plasma frequency is 0.88 eV in the ab plane and 1.06 along c, with a root mean square of 0.95.", "The resistivity times λ is 210 × 10⁻¹⁶ Ω m² in the ab plane and 152 along c, with a harmonic mean of 187.", "In this method it has few carriers, whose number rests on a slight overlap of the bands, so these figures are only rough."]}, "run_times": {"this_property": ["r²SCAN+rVV10 single point with band energies, 4 runs (3 atoms, 864 k-points): from 5 s (bands at 136 k-points) to 13 s (bands at 320 k-points) on 4 vCPUs, summing to 31 s.", "r²SCAN+rVV10 single point with band energies (3 atoms, 864 k-points, bands at 976 k-points): 7 s on 16 vCPUs (Intel Xeon).", "BoltzTraP2, band interpolation and Boltzmann transport, 3 runs (3 atoms, 3 bands): from 6 s (136 irreducible k-points) to 11 s (976 irreducible k-points) on 4 vCPUs (AMD EPYC), summing to 23 s.", "Together these used 5.5 vCPU-minutes."]}}